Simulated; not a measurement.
{"formula": "BaSnSi3O9", "space_group": "P-6c2", "property": "point defect", "of": {"defect": "N on O's site", "site": ["O", "6k", 0.4173, 0.2774, 0.25]}, "method": {"name": "r²SCAN supercell at one k-point, searched from several starting structures in PBEsol, corrected for its size, and set against HSE06's band edges", "program": "VASP 6.6.1, with our DFT code for the band edges and the permittivity, and pydefect 0.10.1 for the correction", "known_error": "Twenty-four acceptors' levels were 0.26 eV from measured ones on average, and mostly too deep; formation energies were 0.5 eV off for Schottky and Frenkel pairs, nearly all in halides, and a like calculation of neutral oxygen vacancies was 0.8 eV off."}, "notes": ["The remaining notes are on the crystal's structure and ground state.", "The gap in r²SCAN is typically 20 to 30% too narrow, by our tests."], "caution": "Some of these results are doubtful; see the notes after them.", "values": {"host_band_gap_eV": 5.8, "stable_charges": [0, -1], "further_charges_may_be_stable": true, "transition_levels": [{"charges": "0/-1", "above_valence_band_eV": 2.67, "below_conduction_band_eV": 3.13}], "formation_energy_with_fermi_level_at_valence_band_top_eV": {"0": 3.07, "-1": 5.74}, "formation_energy_with_fermi_level_in_mid_gap_eV": 2.84, "growth_for_these_energies": {"favours_the_defect": "most", "chemical_potentials_from_elements_at_0_K_eV": {"N": -1.03, "O": -3.0}, "in_equilibrium_with": ["N₂ gas at 1000 K and 1 bar", "elemental Sn", "solid SiO₂ from the Materials Project", "solid BaSi₂O₅ from the Materials Project"]}, "unpaired_electrons": {"0": 1, "-1": 0}, "capture_of_a_carrier": {"charge_before": 0, "captures": "electron", "zero_phonon_line_eV": 3.13, "relaxation_energy_eV": 1.35, "mean_phonon_energy_meV": 84, "huang_rhys_factor": null, "classical_barrier_to_nonradiative_capture_eV": 0.59, "emission_peak_if_radiative_eV": 1.78, "emission_width_at_300_K_eV": 0.82}}, "structure": {"cell": {"a": 6.753, "c": 9.888}, "sites": [["Ba", "2a", 0, 0, 0], ["Sn", "2c", "1/3", "2/3", 0], ["Si", "6k", 0.4479, 0.0503, 0.25], ["O", "6k", 0.4173, 0.2774, 0.25], ["O", "12l", 0.0873, 0.41, 0.1144]], "relaxed_in": "r²SCAN", "starting_structure": "a measured one from the Crystallography Open Database"}, "ground_state": {"method": "r²SCAN", "program": "our DFT code", "energy_above_hull_meV_per_atom": 0, "magnetic_order": "none"}, "notes_on_the_results": {"notes": ["Charges from +1 to −1 were calculated, in a supercell of 84 atoms whose images lie 9.9 Å apart. There, at one mean-value k-point, away from Γ, VASP relaxed ten defect structures with PBEsol, and then, with r²SCAN, the best at each charge that the defect held. A relaxation stops, often at its first step in the second functional, once it is predicted to gain under 4 meV more in the first or 8 meV in the second, and that gain is counted. One that runs out of steps may have up to 50 meV left. The size correction (after Kumagai and Oba) uses a static permittivity of 7.2 to 8.1 by axis. Of two sites it is on the one that is lowest at a charge of −1, by 0.44 eV in PBEsol. Its other charges were started only there, and on another site its levels may differ.", "Aligned by the mean electrostatic potential, HSE06's valence-band top lies 0.86 eV below r²SCAN's, and its conduction-band bottom 0.29 eV above r²SCAN's, whose gap is 4.65 eV with the supercell's settings. These values leave out spin–orbit coupling, which hardly changes the ground state's gap. Unless it is said below, a deep level stays put while those edges move, so its depth changes by that edge's shift.", "At a charge of −1, it has 2 Si at 1.66 Å, where O had 2 Si at 1.64 Å. At a charge of 0, with one unpaired electron and 73% of the atoms' spin on one N, it has 2 Si at 1.73 Å, where O had 2 Si at 1.64 Å. At a charge of +1, it has 2 Si at 1.73 Å, where O had 2 Si at 1.64 Å.", "At a charge of 0 the defect can capture an electron from the conduction-band bottom, which frees 3.13 eV. The atoms then move, by 4.3 amu^½ Å in mass-weighted distance, and give 1.35 eV to phonons, so the emission peaks at 1.78 eV. Of that relaxation, 0.44 eV is the correction for the cell's size, mostly for the ions' polarisation beyond it. The motion and its forces are only those within the cell. By the forces that set off that motion, the phonons' mean energy is 84 meV, and so the Huang–Rhys factor is 16. That makes the band 0.79 eV wide at half its height in the cold, and 0.82 eV at 300 K. The two states' parabolas cross 0.59 eV up, which is the classical barrier to capture without light. Any error in HSE06's gap passes into these energies. Stiff modes rule the phonons' mean energy, and far softer ones the atoms' motion, so that Huang–Rhys factor can't be trusted. The electron is taken from its band's edge, though by this method it first traps itself in this crystal, by 0.31 eV, which would lower the zero-phonon line by as much. In our tests in GaN, this method's emission peaks were 0.15 to 0.9 eV too low.", "At a charge of +1, but for the move of the valence-band top to HSE06's, holes are bound hardly more deeply than in the perfect crystal, if at all, and may lie on the host. So that charge isn't counted. Whether a charge more positive than 0 is stable isn't known, since that turns on an energy that this method can't give.", "These numbers aren't settled, and are only for information. With the Fermi level at the valence-band top, the formation energy came out at 2.81 eV at a charge of +1. Counted from the valence-band top, the runs put the level (+1/0) at 0.26 eV.", "N₂ and O₂ are taken as no richer than at 1000 K and 1 bar, and all else is at 0 K. With the Fermi level less than 0.06 eV below the conduction-band bottom its energy is below zero, so it would form until it had pushed the Fermi level back.", "Only the nearest neighbours are listed, so longer bonds may be left out. HSE06 often makes so wide a gap too narrow, by a few tenths of an eV or, in the widest, by over 2 eV, so levels may lie further from one edge or both than is given, and one just inside the true gap may be missed. The edges' error also passes into the formation energies of charged states, and of those with a shallow or localised carrier."]}, "run_times": {"this_property": ["Our DFT code, r²SCAN single point (28 atoms, 48 k-points): 6 s on 16 vCPUs (AMD EPYC).", "Our DFT code, HSE06 single point with band energies (28 atoms, 18 k-points, bands at 1 k-point): 85 s on 16 vCPUs (AMD EPYC).", "Our DFT code, r²SCAN single point with band energies (28 atoms, 75 k-points, bands at 4 k-points): 21 s on 4 vCPUs (AMD EPYC).", "Our DFT code, r²SCAN DFPT Γ-point phonons, permittivity and Born charges with their ground state (28 atoms, 48 k-points, further k-points of its own for the field's response): 3.0 min on 4 vCPUs (AMD EPYC 9R45).", "pydefect, finite-size charge corrections, 11 runs: 2 to 4 s each on 4 vCPUs (AMD EPYC), summing to 30 s.", "Its runs, timed or not, include those on the perfect crystal, and any on an element, but not those behind its hull of competing phases."]}}